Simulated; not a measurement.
{"formula": "Sc4SeS5", "space_group": "C2/m", "property": "surface energy and band edges", "of": {"face": "(1 0 0)", "termination": "Sc, with 2 S at 0.30 Å beneath it as cut"}, "method": {"name": "r²SCAN on a slab, with HSE06 for the band edges that are marked so", "program": "dft", "known_error": "In our tests on ten faces, ionisation energies were on average 0.4 eV off in HSE06 and 0.8 in r²SCAN, and up to 1.1 and 1.7 too low (MgO), and seven faces' affinities 0.3 and 0.4 eV off on average, and up to 0.9 and 1.2; the surface energy is untested."}, "notes": ["The cut breaks 7.0 Sc–S (2.51 Å) bonds per nm², for the two new faces together.", "The slab is bare and stoichiometric. A learned potential (PET-OMat) chose its cut and starting positions, from which r²SCAN relaxed it, with its middle held. A reconstruction may have been missed."], "caution": "The crystal's structure or ground state is in some doubt; see the notes after the results.", "values": {"surface_energy_J_per_m2": 0.53, "ionisation_energy_eV": 5.59, "electron_affinity_eV": 5.15, "ionisation_energy_hse06_eV": 5.88, "electron_affinity_hse06_eV": 4.89, "gap_at_face_eV": 0.44, "tensile_surface_stress_averaged_over_directions_N_per_m": 0.1, "outer_atoms_move_out_from_slab_middle_A": {"Sc": -0.27}}, "structure": {"cell": {"a": 16.132, "b": 3.732, "c": 7.65, "beta": 105.49}, "sites": [["Sc", "4i", 0.1809, 0, 0.1175], ["Sc", "4i", 0.495, 0, 0.7297], ["Se", "2a", 0, 0, 0], ["S", "2c", 0, 0, 0.5], ["S", "4i", 0.3386, 0, 0.1343], ["S", "4i", 0.3379, 0, 0.674]], "relaxed_in": "r²SCAN", "starting_structure": "a calculated one from the Alexandria database", "slab": {"atoms": 30, "thickness_A": 23.3, "surface_cell": {"a": 3.73, "b": 7.65, "gamma": 90.0}}}, "ground_state": {"method": "r²SCAN", "program": "dft", "energy_above_hull_meV_per_atom": 95, "magnetic_order": "none"}, "notes_on_the_results": {"notes": ["The remaining notes are on the crystal's structure and ground state.", "In r²SCAN, a gap as narrow as this crystal's is often half the real one, or less."]}, "run_times": {"this_property": ["The learned potential PET-OMat, first guess at the structure, which DFT may not use (10 atoms): 7 s on 4 vCPUs (Intel Xeon).", "The learned potential PET-OMat, screening and relaxations of candidate slabs, 4 runs (at most 128 atoms): from 38 s (1 face) to 3.7 min (16 faces) on 16 vCPUs, summing to 6.7 min.", "r²SCAN relaxation in a fixed cell, 5 runs (cell with vacuum): from 15 s (20 atoms, 18 k-points, 7 steps) to 93 s (100 atoms, 6 k-points, 6 steps) on 16 vCPUs (AMD EPYC), summing to 3.4 min.", "r²SCAN single point, 7 runs (cell with vacuum): from 9 s (20 atoms, 32 k-points) to 75 s (100 atoms, 12 k-points) on 16 vCPUs (AMD EPYC), summing to 3.8 min.", "r²SCAN single point (20 atoms, 15 k-points, cell with vacuum): 16 s on 4 vCPUs (AMD EPYC).", "r²SCAN single point (10 atoms, 160 k-points): 18 s on 4 vCPUs (Intel Xeon).", "r²SCAN single point, 3 runs: from 7 s (20 atoms, 80 k-points) to 28 s (60 atoms, 12 k-points, cell with vacuum) on 16 vCPUs (AMD EPYC), summing to 44 s.", "r²SCAN single point with band energies, 3 runs (cell with vacuum): from 29 s (30 atoms, 32 k-points, bands at 26 k-points) to 2.6 min (100 atoms, 12 k-points, bands at 17 k-points) on 16 vCPUs (AMD EPYC), summing to 4.3 min.", "r²SCAN single point with band energies, 2 runs (10 atoms, bands at 1 k-point): 11 s (80 k-points) and 11 s (96 k-points) on 4 vCPUs (AMD EPYC).", "HSE06 single point with band energies (10 atoms, 80 k-points, bands at 2 k-points): 24 s on 16 vCPUs (Intel Xeon).", "HSE06 single point, 3 runs (cell with vacuum): from 46 s (20 atoms, 15 k-points) to 4.7 min (60 atoms, 6 k-points) on 16 vCPUs (AMD EPYC), summing to 7.2 min.", "r²SCAN relaxation in a fixed cell (60 atoms, 6 k-points, cell with vacuum, 6 steps): 44 s on 16 vCPUs (Intel Xeon).", "Together these used 7.3 vCPU-hours.", "These runs were for 3 cuts of its faces together."]}}